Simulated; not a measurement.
{"formula": "Ti6C2N", "space_group": "P4_2/mnm", "property": "plasma frequency and Fermi velocity", "method": {"name": "r²SCAN", "program": "The DFT code and BoltzTraP2 26.3.1", "known_error": "In our tests on 28 metals, its plasma frequencies missed the measured ones by 13% in the median and were mostly too high, most of all in the magnets Fe and FeSn, at 1.7 and 2.6 times the measured."}, "notes": ["BoltzTraP2 interpolated the bands from 581 irreducible k-points. The sums over the Fermi surface are at 300 K, without spin–orbit coupling. The plasma frequency is Drude's, unscreened. All electrons are taken to have one mean free path λ, which isn't calculated. Correlations that make electrons heavier are left out."], "values": {"plasma_frequency_eV": 3.65, "rms_fermi_velocity_1e5_m_per_s": 3.4, "resistivity_times_mean_free_path_1e-16_ohm_m2": 13.2, "lowest_plasma_frequency_eV": 3.48, "highest_plasma_frequency_eV": 3.96, "resistivity_times_mean_free_path_along_best_axis_1e-16_ohm_m2": 11.2, "resistivity_times_mean_free_path_along_worst_axis_1e-16_ohm_m2": 14.5}, "structure": {"cell": {"a": 4.986, "c": 9.289}, "sites": [["Ti", "4f", 0.297, 0.297, 0], ["Ti", "8j", 0.2985, 0.2985, 0.3361], ["C", "4e", 0, 0, 0.3322], ["N", "2a", 0, 0, 0]], "relaxed_in": "r²SCAN", "starting_structure": "a calculated one from the Alexandria database"}, "ground_state": {"method": "r²SCAN", "program": "dft", "energy_above_hull_meV_per_atom": 4, "magnetic_order": "none"}, "notes_on_the_results": {"notes": ["The plasma frequency is 3.48 eV in the ab plane and 3.96 along c, with a root mean square of 3.65.", "The resistivity times λ is 14.5 × 10⁻¹⁶ Ω m² in the ab plane and 11.2 along c, with a harmonic mean of 13.2."]}, "run_times": {"this_property": ["r²SCAN single point with band energies, 7 runs (18 atoms, 192 k-points): from 6 s (bands at 50 k-points) to 26 s (bands at 320 k-points) on 16 vCPUs (AMD EPYC), summing to 2.1 min.", "BoltzTraP2, band interpolation and Boltzmann transport, 4 runs (18 atoms): from 2 s (9 bands, 50 irreducible k-points) to 4 s (10 bands, 581 irreducible k-points) on 4 vCPUs (AMD EPYC), summing to 12 s.", "Together these used 35 vCPU-minutes."]}}